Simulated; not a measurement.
{"formula": "MgSc2O4", "space_group": "Fd-3m", "property": "relaxed structure and formation energy", "method": {"name": "r²SCAN", "program": "dft", "known_error": "On oxides and halides in our tests, it missed measured formation enthalpies by 0.07 eV per atom and volumes by 1% on average. Its competing phases and elements may have used any of our builds. Put on one zero, their energies agreed within 0.13 meV per atom in nine of ten, but about one magnetic run in fifty ended in another state."}, "notes": ["A learned potential took the relaxation's first steps, and DFT finished it. No distortion of lower symmetry was looked for, except any that an order of spins or orbitals brings, so the crystal may be unstable against one.", "The hull is built from a list of measured and predicted phases of these elements, in the same method. Most of those were relaxed by a learned potential and then loosely by DFT, which in a few left the potential's cell as it was.", "In our tests the cohesive energies of 22 transition metals missed by 0.4 eV per atom on average, and a compound carries its elements' errors in proportion.", "The gap in r²SCAN is typically 20 to 30% too narrow, by our tests."], "values": {"formation_energy_eV_per_atom": -3.56, "energy_above_hull_meV_per_atom": 45, "cohesive_energy_eV_per_atom": 6.58, "band_gap_eV": 4.46, "gap_is_direct": true, "least_direct_gap_eV": 4.46, "density_g_per_cm3": 3.54, "volume_Å3_per_atom": 11.95, "magnetic_order": "none", "dimensions_of_bonding": 3, "is_polar": false, "nearest_neighbours_Å": {"Mg–O": 2.03, "Sc–O": 2.11}, "neighbours": {"Mg": "4 O at 2.03 Å [MgO₄ tetrahedron]", "Sc": "6 O at 2.11 Å [ScO₆ octahedron, angles 86 to 94°]", "O": "1 Mg at 2.03 Å and 3 Sc at 2.11 Å"}, "shortest_distances_of_other_pairs_Å": {"Sc–Sc": 3.09, "Mg–Sc": 3.63, "Mg–Mg": 3.79}, "lowest_mixture_of_other_formulas": [{"formula": "Sc2O3", "space_group": "Ia-3", "share_of_atoms": 0.714, "formation_energy_eV_per_atom": -3.857, "structure_is_from": "the Materials Project"}, {"formula": "MgO", "space_group": "Fm-3m", "share_of_atoms": 0.286, "formation_energy_eV_per_atom": -2.973, "structure_is_from": "the Materials Project"}], "energy_above_that_mixture_meV_per_atom": 45}, "structure": {"origin_choice": 2, "cell": {"a": 8.746}, "sites": [["Mg", "8a", 0.125, 0.125, 0.125], ["Sc", "16d", 0.5, 0.5, 0.5], ["O", "32e", 0.2588, 0.2588, 0.2588]], "relaxed_in": "r²SCAN", "before_relaxation": {"source": "a calculated one from the Alexandria database", "space_group": "Fd-3m", "origin_choice": 2, "cell": {"a": 8.821}, "sites": [["Mg", "8a", 0.125, 0.125, 0.125], ["Sc", "16d", 0.5, 0.5, 0.5], ["O", "32e", 0.2589, 0.2589, 0.2589]]}}, "notes_on_the_results": {"notes": ["Through its 4 O, Mg shares corners with 12 Sc. Through its 6 O, Sc shares edges with 6 Sc, and corners with 6 Mg.", "The formation energy is relative to hcp Mg, hcp Sc (ferromagnetic in r²SCAN, unlike the real metal; the moments lower that metal by about 40 meV per Sc atom) and O₂ molecules.", "Another structure of this formula, one from the Materials Project in space group Pnma, lies 122 meV per atom above the crystal.", "The relaxed crystal is itself among the listed phases, one from Alexandria.", "No moments survive from a start with parallel spins.", "The band gap is direct, at Γ."]}, "run_times": {"relaxation_and_ground_state": ["The learned potential PET-MAD, first guess at the structure, which DFT may not use (14 atoms): 10 s on 4 vCPUs (AMD EPYC).", "r²SCAN single point, 2 runs (14 atoms): 5 s (6×6×6 k-mesh) and 6 s (4×4×4 k-mesh, spin-polarised) on 4 vCPUs.", "r²SCAN relaxation (14 atoms, 4×4×4 k-mesh, 4 steps): 8 s on 4 vCPUs (Intel Xeon 6975P-C).", "r²SCAN single point with band energies, 2 runs (14 atoms, 4×4×4 k-mesh): 3 s (bands at 2 k-points) and 8 s (bands at 32 k-points) on 4 vCPUs (Intel Xeon).", "Together these used 2.7 vCPU-minutes."]}}